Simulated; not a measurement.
{"formula": "CaPt(PO4)2", "space_group": "P-3", "property": "effective masses", "method": {"name": "r²SCAN without spin–orbit coupling or phonons, as the bare bands' conductivity masses, averaged over each edge's carriers at 300 K", "program": "The DFT code and BoltzTraP2 26.3.1"}, "notes": ["A carrier's mass is the harmonic mean over directions.", "The distance to the next band is the least at one k-point, among the states within 0.1 eV of the edge.", "Coordinates of k are in the reciprocal axes of the conventional cell.", "The remaining notes are on the crystal's structure and ground state.", "In our tests on compounds of Rh, Ir, Pd, Pt or Au with oxygen or a halogen, the gap in r²SCAN was typically 30 to 50% narrower than HSE06's, which may itself be too wide."], "caution": "Some of these results are doubtful; see the notes after them.", "structure": {"cell": {"a": 4.709, "c": 7.213}, "sites": [["Ca", "1a", 0, 0, 0], ["Pt", "1b", 0, 0, 0.5], ["P", "2d", "1/3", "2/3", 0.2553], ["O", "2d", "1/3", "2/3", 0.0465], ["O", "6g", 0.0369, 0.3375, 0.3206]], "relaxed_in": "r²SCAN", "starting_structure": "a calculated one from the Alexandria database"}, "values": {"electron_mass_mₑ": 7.8, "electron_masses_by_direction_mₑ": {"in the ab plane": 8.7, "along c": 6.5}, "electron_density_of_states_mass_mₑ": 16, "effective_density_of_conduction_states_at_300_K_per_cm3": 1.6e+21, "conduction_bottom_at": "near k = (0.18, 0.09, 0.38)", "distance_to_the_next_conduction_band_eV": 0.0, "hole_mass_mₑ": 4.4, "hole_masses_by_direction_mₑ": {"in the ab plane": 5.5, "along c": 3.2}, "hole_density_of_states_mass_mₑ": 8.5, "effective_density_of_valence_states_at_300_K_per_cm3": 6.2e+20, "valence_top_at": "near k = (0.33, 0.33, 0.47)", "distance_to_the_next_valence_band_eV": 0.11}, "ground_state": {"method": "r²SCAN", "program": "dft", "energy_above_hull_meV_per_atom": 62, "magnetic_order": "none"}, "notes_on_the_results": {"on_the_method": {"known_error": "We have no test on bands as narrow as its electrons' and holes', whose masses depend strongly on the functional, and whose real carriers often hop as small polarons."}}, "run_times": {"this_property": ["r²SCAN single point with band energies, 3 runs (12 atoms, 81 k-points): from 8 s (bands at 2 k-points) to 15 s (bands at 62 k-points) on 4 vCPUs (AMD EPYC), summing to 33 s.", "r²SCAN single point with band energies, 3 runs (12 atoms, 81 k-points): from 8 s to 10 s (both of those: bands at 320 k-points) on 16 vCPUs (AMD EPYC), summing to 28 s.", "BoltzTraP2, band interpolation and Boltzmann transport (12 atoms, 5 bands, 385 irreducible k-points): 8 s on 4 vCPUs (AMD EPYC).", "Together these used 10 vCPU-minutes."]}}